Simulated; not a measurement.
{"formula": "CuAuAl2Te4", "space_group": "I-4", "property": "surface energy and band edges", "of": {"face": "(1 0 2)", "terminations": ["CuAuAl2Te3, with Te at 0.10 Å beneath it as cut", "Te, with CuAuAl2Te3 at 0.10 Å beneath it as cut"]}, "method": {"name": "r²SCAN+rVV10 on a slab, with HSE06 for the band edges that are marked so", "program": "dft", "known_error": "In our tests on ten faces, ionisation energies were on average 0.4 eV off in HSE06 and 0.8 in r²SCAN, and up to 1.1 and 1.7 too low (MgO), and seven faces' affinities 0.3 and 0.4 eV off on average, and up to 0.9 and 1.2; the surface energy is untested."}, "notes": ["The band edges are the crystal's own, and leave out the face's states in the gap, which either side may hold.", "The cut breaks 3.8 Al–Te (2.63 to 2.64 Å), 1.9 Au–Te (2.72 Å) and 1.9 Cu–Te (2.57 Å) bonds per nm², for the two new faces together.", "The slab's two sides differ, so its energy and stress are their means, and any pair of numbers is in the order of the terminations.", "The slab is bare and stoichiometric. A learned potential (PET-OMat) chose its cut and starting positions, from which r²SCAN+rVV10 relaxed it, with its middle held. A reconstruction may have been missed.", "The remaining notes are on the crystal's structure and ground state.", "r²SCAN+rVV10 puts Cu's and Ag's filled d levels too high, so such a compound's gap is typically 0.6 to 1.1 eV too narrow, and can close.", "With spin–orbit coupling a gap in r²SCAN+rVV10 is usually too narrow, so it needn't be nearer the real one than the gap without."], "caution": "Some of these results are doubtful; see the notes after them.", "structure": {"cell": {"a": 6.12, "c": 12.072}, "sites": [["Cu", "2a", 0, 0, 0], ["Au", "2c", 0, 0.5, 0.25], ["Al", "2b", 0, 0, 0.5], ["Al", "2d", 0, 0.5, 0.75], ["Te", "8g", 0.2388, 0.2521, 0.88]], "relaxed_in": "r²SCAN+rVV10", "starting_structure": "a calculated one from the Open Quantum Materials Database", "slab": {"atoms": 64, "thickness_A": 17.2, "surface_cell": {"a": 6.12, "b": 17.19, "gamma": 90.0}}}, "values": {"mean_surface_energy_J_per_m2": 0.44, "ionisation_energy_eV": [5.19, 5.02], "electron_affinity_eV": [3.9, 3.73], "ionisation_energy_hse06_eV": [5.55, 5.36], "electron_affinity_hse06_eV": [3.76, 3.57], "empty_surface_states_below_conduction_bottom_eV": 0.68, "mean_tensile_surface_stress_averaged_over_directions_N_per_m": 0.6, "outer_atoms_move_out_from_slab_middle_A": [{"Te": {"least": -0.12, "greatest": 0.68}, "Cu": -0.61, "Au": -0.62, "Al": {"least": -1.43, "greatest": -0.77}}, {"Te": 0.59}]}, "ground_state": {"method": "r²SCAN+rVV10", "program": "dft", "energy_above_hull_meV_per_atom": 24, "magnetic_order": "none"}, "notes_on_the_results": {"notes": ["Relaxing forms new Au–Al bonds of 2.62 Å.", "It moves Al atoms by up to 1.5 Å, so the values are of a face that has rearranged, and may no longer end as it was cut.", "The values leave out spin–orbit coupling, which takes the crystal's gap from 1.29 to 1.14 eV, and can move both band edges."]}, "run_times": {"this_property": ["The learned potential PET-OMat, first guess at the structure, which DFT may not use (8 atoms): 10 s on 4 vCPUs (AMD EPYC).", "The learned potential PET-OMat, screening and relaxations of candidate slabs, 4 runs (at most 128 atoms): from 31 s (1 face) to 4.4 min (14 faces) on 16 vCPUs, summing to 7.6 min.", "r²SCAN+rVV10 single point, 17 runs: from 12 s (8 atoms, 160 k-points) to 1.9 min (40 atoms, 56 k-points, cell with vacuum) on 16 vCPUs (AMD EPYC), summing to 10 min.", "r²SCAN+rVV10 single point, 5 runs: from 12 s (8 atoms, 54 k-points) to 24 s (24 atoms, 4 k-points, cell with vacuum) on 4 vCPUs (AMD EPYC), summing to 91 s.", "r²SCAN+rVV10 relaxation in a fixed cell, 8 runs (cell with vacuum): from 24 s (24 atoms, 9 k-points, 5 steps) to 3.0 min (64 atoms, 8 k-points, 9 steps) on 16 vCPUs (AMD EPYC), summing to 7.5 min.", "r²SCAN+rVV10 single point with band energies, 4 runs (cell with vacuum): from 48 s (32 atoms, 12 k-points, bands at 20 k-points) to 2.9 min (64 atoms, 10 k-points, bands at 17 k-points) on 16 vCPUs (AMD EPYC), summing to 5.8 min.", "r²SCAN+rVV10 single point with band energies, 2 runs (8 atoms, bands at 1 k-point): 8 s (32 k-points) and 10 s (75 k-points) on 4 vCPUs (AMD EPYC).", "HSE06 single point with band energies (8 atoms, 75 k-points, bands at 4 k-points): 38 s on 16 vCPUs (AMD EPYC).", "HSE06 single point, 2 runs (cell with vacuum): 31 s (24 atoms, 4 k-points) and 1.8 min (40 atoms, 3 k-points) on 16 vCPUs (AMD EPYC).", "Together these used 9.2 vCPU-hours.", "These runs were for 5 cuts of its faces together."]}}